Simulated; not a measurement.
{"material": "amorphous Hf₀.₉La₀.₁O₁.₉₅ on Si₃Ge", "family": "amorphous insulators on silicon, germanium and other cubic channels", "design": {"channel": "Si3Ge", "host": "Hf", "guest": "La", "share": 0.1, "nitrogen": 0}, "what": "one periodic stack of amorphous Hf₀.₉La₀.₁O₁.₉₅ and Si₃Ge(001), with two interfaces", "formula": "Hf34La4Ge24O90Si64", "method": "A stack is periodic, with two abrupt interfaces on Si₃Ge(001), and has no native oxide, interlayer, hydrogen or fixed charge. The insulator has just enough extra anions to take the electrons of the faces' cut bonds. The channel is an unstrained, ordered cell of eight atoms, and not a random alloy. The insulator was melted and quenched between the faces by the learned potential PET-MAD, with every mass set to 25 u, under restraints that keep the channel whole, its back bonds free of anions, the anions apart and the film unpolarised. Then r²SCAN relaxed it for up to about eight steps at one k-point, with the channel's inner planes held, and lined up the two sides by the potentials at their atoms. The insulator's edges are medians over 6 cells of the glass alone, which PET-MAD quenched and r²SCAN relaxed. They are from PBE0 with 1/ε∞ of exact exchange, in one snapshot of PET-MAD's zero-point and 300 K vibrations. The channel's edges are HSE06's at r²SCAN's lattice, with the valence edge raised as spin–orbit coupling raises r²SCAN's. The code is our DFT code, but for the channel's lattice and spin–orbit shift and the glass's ε∞, which are VASP's.", "check_against_measurements": {"summary": "This method failed its check, against internal photoemission from one group on 12 channels and photoemission from seven groups on silicon. Between channels, a change in the insulator's conduction edge over the channel's valence edge was 0.68 eV off (root mean square), where 0.5 was allowed and predicting no change gives 0.70. A change of insulator was 0.69 eV off for electrons, against 0.64, and 0.87 for holes, against 0.92. Without silica, both were about twice as far off as predicting no change. Against internal photoemission, the conduction edges of insulators other than silica lay 0.5 eV too low on silicon, on average, and 0.5 eV too high on germanium. Barriers for holes were 0.7 eV too high on average, and Al₂O₃'s and HfO₂'s on silicon 0.9 to 2.3 eV too high. Nine of the alloy channels weren't compared, SiGe among them. The channel's gap, which the barrier for electrons subtracts, is unchecked, as are the density, the permittivity and the bonds.", "properties": {}}, "caveats": ["The potential feels no long-range field, and it sets where the ions near the interface end up, and so the interface's dipole. Melting eight pairs again in r²SCAN moved their mean barriers by up to 0.7 eV, and the standard errors leave that out.", "A stack has a gap if r²SCAN gives it over 0.3 eV at its one k-point. The others are averaged in, and the mean is unsound if they are the majority.", "By our own rule, a cell is partly crystallised if its cations' strongest Bragg peak is over half a perfect crystal's. Glassy ones have 0.15 to 0.4 of it, and some lie between.", "The hybrid's gaps of these glasses can miss those of real films by about 2 eV either way. Silica's is 9.9 eV against a measured 8.9 (Afanas'ev and Stesmans, 2000)."], "against_photoemission": "This very pair wasn't compared. In the check's HfO₂ on Si, the insulator's conduction edge over the channel's valence edge is 0.65 eV below the median of 3 series of measurements (whose values span 0.1 eV), and the barrier for holes is 1.12 eV above the median of 6 series of measurements (whose values span 0.6 eV). In the check's Hf₀.₉Si₀.₁O₂ on Si, the insulator's conduction edge over the channel's valence edge is 0.25 eV below one group's measured value, and the barrier for holes is 0.63 eV above one group's measured value. This design may miss by another amount.", "this_stack": {"electron_barrier_ev": 1.71, "hole_barrier_ev": 3.452, "r2scan_gap_at_one_k_point_ev": 1.193}, "mean_of_all_stacks": {"electron_barrier_ev": 1.855, "hole_barrier_ev": 3.307, "percent_with_a_gap": 100.0}, "partly_crystallised": false, "strongest_bragg_peak_of_the_cations": 0.357, "mean_atom_of_the_channel_faces": {"bonds_to_insulator_anions": 2.062, "bonds_to_insulator_cations": 0.0, "bonds_along_the_face": 0.0, "share_with_under_four_bonds": 0.0}, "largest_force_left_ev_angstrom": 0.072, "quench_ps": 14.1, "structure_from_learned_potential": {"lattice_angstrom": [[10.99, 0.0, 0.0], [0.0, 10.99, 0.0], [0.0, 0.0, 29.618]], "sites_fractional": [["Si", 0.0277, 0.0422, 0.4701], ["Si", 0.2465, 0.2353, 0.4658], ["Si", 0.0341, 0.5288, 0.463], ["Si", 0.2403, 0.7386, 0.4658], ["Si", 0.5342, 0.0359, 0.4661], ["Si", 0.744, 0.2376, 0.4685], ["Si", 0.5214, 0.5217, 0.4642], ["Si", 0.7293, 0.7284, 0.4635], ["Ge", 0.1353, 0.3771, 0.4197], ["Si", 0.3866, 0.1318, 0.419], ["Ge", 0.125, 0.8842, 0.4226], ["Si", 0.3801, 0.631, 0.4192], ["Ge", 0.6295, 0.3739, 0.4208], ["Si", 0.8831, 0.1341, 0.4206], ["Ge", 0.628, 0.8813, 0.4203], ["Si", 0.8819, 0.63, 0.4187], ["Si", 0.0031, 0.2558, 0.3723], ["Ge", 0.2563, 0.004, 0.3729], ["Si", 0.0029, 0.7565, 0.3724], ["Ge", 0.2566, 0.5043, 0.3712], ["Si", 0.5031, 0.255, 0.3714], ["Ge", 0.7587, 0.0043, 0.3725], ["Si", 0.5022, 0.7556, 0.3721], ["Ge", 0.7545, 0.5017, 0.3721], ["Si", 0.1236, 0.1264, 0.3247], ["Si", 0.3764, 0.3736, 0.3247], ["Si", 0.1236, 0.6264, 0.3247], ["Si", 0.3764, 0.8736, 0.3247], ["Si", 0.6236, 0.1264, 0.3247], ["Si", 0.8764, 0.3736, 0.3247], ["Si", 0.6236, 0.6264, 0.3247], ["Si", 0.8764, 0.8736, 0.3247], ["Si", 0.9986, 0.0014, 0.2793], ["Si", 0.2514, 0.2486, 0.2793], ["Si", 0.9986, 0.5014, 0.2793], ["Si", 0.2514, 0.7486, 0.2793], ["Si", 0.4986, 0.0014, 0.2793], ["Si", 0.7514, 0.2486, 0.2793], ["Si", 0.4986, 0.5014, 0.2793], ["Si", 0.7514, 0.7486, 0.2793], ["Ge", 0.1236, 0.3736, 0.2329], ["Si", 0.3764, 0.1264, 0.2329], ["Ge", 0.1236, 0.8736, 0.2329], ["Si", 0.3764, 0.6264, 0.2329], ["Ge", 0.6236, 0.3736, 0.2329], ["Si", 0.8764, 0.1264, 0.2329], ["Ge", 0.6236, 0.8736, 0.2329], ["Si", 0.8764, 0.6264, 0.2329], ["Si", 0.9986, 0.2486, 0.1855], ["Ge", 0.2514, 0.0014, 0.1855], ["Si", 0.9986, 0.7486, 0.1855], ["Ge", 0.2514, 0.5014, 0.1855], ["Si", 0.4986, 0.2486, 0.1855], ["Ge", 0.7514, 0.0014, 0.1855], ["Si", 0.4986, 0.7486, 0.1855], ["Ge", 0.7514, 0.5014, 0.1855], ["Si", 0.1236, 0.1264, 0.1392], ["Si", 0.3764, 0.3736, 0.1392], ["Si", 0.1236, 0.6264, 0.1392], ["Si", 0.3764, 0.8736, 0.1392], ["Si", 0.6236, 0.1264, 0.1392], ["Si", 0.8764, 0.3736, 0.1392], ["Si", 0.6236, 0.6264, 0.1392], ["Si", 0.8764, 0.8736, 0.1392], ["Si", 0.9994, 0.9953, 0.0919], ["Si", 0.2447, 0.2552, 0.0934], ["Si", 0.003, 0.4974, 0.0914], ["Si", 0.2484, 0.7512, 0.0924], ["Si", 0.5026, 0.9942, 0.0958], ["Si", 0.7527, 0.25, 0.0944], ["Si", 0.4987, 0.4998, 0.0938], ["Si", 0.7521, 0.7511, 0.0919], ["Ge", 0.1186, 0.3667, 0.0397], ["Si", 0.3773, 0.1238, 0.0561], ["Ge", 0.1173, 0.8643, 0.0414], ["Si", 0.3765, 0.6266, 0.0485], ["Ge", 0.624, 0.371, 0.0482], ["Si", 0.8752, 0.1253, 0.0486], ["Ge", 0.6154, 0.8687, 0.0448], ["Si", 0.8831, 0.6286, 0.0466], ["Si", 0.9812, 0.2383, 0.9947], ["Ge", 0.2409, 0.0231, 0.0054], ["Si", 0.0228, 0.7102, 0.9925], ["Ge", 0.2534, 0.5112, 0.996], ["Si", 0.5098, 0.2231, 0.0089], ["Ge", 0.7221, 0.0258, 0.0027], ["Si", 0.5082, 0.7264, 0.9979], ["Ge", 0.7338, 0.5221, 0.0031], ["O", 0.8245, 0.2534, 0.6027], ["O", 0.9832, 0.865, 0.6904], ["O", 0.5945, 0.1201, 0.9833], ["O", 0.4181, 0.2149, 0.595], ["O", 0.0675, 0.087, 0.7372], ["O", 0.1925, 0.675, 0.7705], ["Hf", 0.3155, 0.7943, 0.8028], ["O", 0.7237, 0.0513, 0.7588], ["O", 0.6878, 0.5454, 0.7422], ["Hf", 0.9204, 0.093, 0.5987], ["Hf", 0.0035, 0.4587, 0.8272], ["O", 0.8129, 0.5284, 0.5791], ["Hf", 0.809, 0.3327, 0.9224], ["O", 0.2451, 0.3804, 0.5958], ["O", 0.2217, 0.1012, 0.8578], ["O", 0.1481, 0.8888, 0.8167], ["Hf", 0.9054, 0.5943, 0.6353], ["O", 0.2298, 0.2969, 0.9086], ["O", 0.2698, 0.0366, 0.5659], ["O", 0.7772, 0.5236, 0.9442], ["Hf", 0.7614, 0.8215, 0.8161], ["O", 0.7295, 0.6591, 0.8468], ["O", 0.6183, 0.6335, 0.9895], ["Hf", 0.2781, 0.5086, 0.7712], ["O", 0.541, 0.8399, 0.5864], ["O", 0.4998, 0.4796, 0.6056], ["O", 0.0663, 0.5974, 0.6782], ["O", 0.8025, 0.1973, 0.8695], ["O", 0.839, 0.3913, 0.8018], ["Hf", 0.6936, 0.7096, 0.7044], ["O", 0.8996, 0.8262, 0.7694], ["O", 0.7263, 0.8966, 0.6961], ["O", 0.4808, 0.4843, 0.515], ["O", 0.0253, 0.4696, 0.6093], ["O", 0.6364, 0.7908, 0.7663], ["Hf", 0.375, 0.8984, 0.5577], ["O", 0.2885, 0.1095, 0.6634], ["O", 0.3781, 0.6294, 0.8207], ["O", 0.2852, 0.0247, 0.946], ["O", 0.865, 0.6465, 0.7033], ["O", 0.4752, 0.9747, 0.5098], ["Hf", 0.2457, 0.2887, 0.8421], ["O", 0.9785, 0.9911, 0.5183], ["Hf", 0.1693, 0.4522, 0.6552], ["Hf", 0.6648, 0.9191, 0.6286], ["O", 0.2627, 0.1764, 0.7784], ["O", 0.1853, 0.4635, 0.8301], ["O", 0.2147, 0.7255, 0.8917], ["Hf", 0.0981, 0.0768, 0.8062], ["O", 0.811, 0.2976, 0.5111], ["La", 0.9729, 0.7848, 0.5301], ["O", 0.1405, 0.1357, 0.4781], ["Hf", 0.922, 0.3763, 0.5604], ["O", 0.6334, 0.1033, 0.6437], ["Hf", 0.7877, 0.2093, 0.7975], ["Hf", 0.8457, 0.0217, 0.8875], ["O", 0.7399, 0.7224, 0.6336], ["Hf", 0.8551, 0.6344, 0.8966], ["O", 0.0808, 0.0255, 0.62], ["Hf", 0.2004, 0.2103, 0.7112], ["O", 0.0409, 0.2224, 0.5687], ["O", 0.3545, 0.3285, 0.6807], ["Hf", 0.383, 0.6622, 0.8973], ["O", 0.3821, 0.3688, 0.8031], ["Hf", 0.7597, 0.2517, 0.6661], ["O", 0.11, 0.2697, 0.6576], ["La", 0.4837, 0.0042, 0.8865], ["O", 0.2863, 0.7866, 0.5151], ["Hf", 0.1147, 0.8569, 0.6411], ["Hf", 0.0695, 0.8104, 0.8732], ["Hf", 0.8885, 0.9927, 0.7266], ["O", 0.5012, 0.909, 0.6749], ["Hf", 0.0378, 0.7142, 0.7316], ["O", 0.294, 0.8241, 0.6192], ["O", 0.9859, 0.5496, 0.7676], ["O", 0.3077, 0.2902, 0.5106], ["O", 0.4153, 0.829, 0.86], ["O", 0.486, 0.0202, 0.8056], ["O", 0.0105, 0.7434, 0.6042], ["O", 0.4972, 0.518, 0.8831], ["O", 0.6256, 0.6258, 0.4784], ["O", 0.4027, 0.835, 0.7467], ["O", 0.4419, 0.5195, 0.742], ["O", 0.8791, 0.832, 0.8713], ["Hf", 0.1482, 0.1337, 0.9207], ["O", 0.3372, 0.5154, 0.9431], ["O", 0.8257, 0.2698, 0.7313], ["O", 0.485, 0.1267, 0.7271], ["O", 0.8725, 0.0951, 0.6677], ["O", 0.9637, 0.7361, 0.9424], ["O", 0.4545, 0.7662, 0.9487], ["O", 0.1777, 0.3994, 0.7285], ["O", 0.8303, 0.4331, 0.6679], ["O", 0.8583, 0.3334, 0.9877], ["O", 0.9143, 0.0581, 0.8065], ["O", 0.629, 0.3279, 0.9214], ["La", 0.5723, 0.5085, 0.8084], ["O", 0.0004, 0.6413, 0.8537], ["Hf", 0.4603, 0.1946, 0.7903], ["O", 0.6926, 0.9586, 0.8542], ["Hf", 0.4537, 0.3597, 0.9142], ["O", 0.4192, 0.2912, 0.9747], ["O", 0.6194, 0.2773, 0.7976], ["O", 0.3125, 0.5769, 0.665], ["O", 0.1361, 0.6211, 0.9833], ["O", 0.1969, 0.7995, 0.6984], ["Hf", 0.5614, 0.9562, 0.7398], ["Hf", 0.3984, 0.3719, 0.5626], ["Hf", 0.4676, 0.1805, 0.66], ["O", 0.4341, 0.2217, 0.8655], ["O", 0.5895, 0.3242, 0.6749], ["O", 0.6396, 0.1346, 0.4818], ["O", 0.807, 0.9564, 0.589], ["O", 0.7784, 0.999, 0.9472], ["O", 0.0616, 0.2626, 0.8252], ["O", 0.7761, 0.7632, 0.514], ["Hf", 0.4714, 0.477, 0.6759], ["O", 0.1192, 0.1332, 0.991], ["O", 0.1242, 0.6459, 0.4793], ["La", 0.6271, 0.6292, 0.5702], ["O", 0.9736, 0.2107, 0.9371], ["Hf", 0.2056, 0.1772, 0.6008], ["Hf", 0.373, 0.767, 0.6785], ["Hf", 0.8455, 0.4641, 0.7355], ["O", 0.9894, 0.4822, 0.5114], ["O", 0.0341, 0.9943, 0.893], ["O", 0.9093, 0.4525, 0.8855], ["O", 0.5339, 0.6592, 0.6759]]}, "structure_after_r2scan": {"lattice_angstrom": [[10.99, 0.0, 0.0], [0.0, 10.99, 0.0], [0.0, 0.0, 29.618]], "sites_fractional": [["Si", 0.023, 0.0392, 0.4691], ["Si", 0.242, 0.2316, 0.4645], ["Si", 0.0266, 0.5241, 0.4614], ["Si", 0.2334, 0.7337, 0.4645], ["Si", 0.5286, 0.03, 0.4647], ["Si", 0.7377, 0.2313, 0.4666], ["Si", 0.5146, 0.5186, 0.4631], ["Si", 0.7253, 0.7228, 0.4617], ["Ge", 0.1312, 0.3743, 0.4191], ["Si", 0.3834, 0.1294, 0.4187], ["Ge", 0.1211, 0.8808, 0.4221], ["Si", 0.3755, 0.629, 0.4187], ["Ge", 0.6233, 0.3704, 0.4207], ["Si", 0.8797, 0.1314, 0.4199], ["Ge", 0.625, 0.8772, 0.4197], ["Si", 0.8778, 0.6263, 0.4175], ["Si", 0.0006, 0.2528, 0.3716], ["Ge", 0.254, 0.0027, 0.3724], ["Si", 0.0, 0.7536, 0.3717], ["Ge", 0.2538, 0.502, 0.3706], ["Si", 0.5, 0.2519, 0.3706], ["Ge", 0.7565, 0.0018, 0.3719], ["Si", 0.4996, 0.7528, 0.3715], ["Ge", 0.7501, 0.4982, 0.3715], ["Si", 0.1236, 0.1264, 0.3247], ["Si", 0.3764, 0.3736, 0.3247], ["Si", 0.1236, 0.6264, 0.3247], ["Si", 0.3764, 0.8736, 0.3247], ["Si", 0.6236, 0.1264, 0.3247], ["Si", 0.8764, 0.3736, 0.3247], ["Si", 0.6236, 0.6264, 0.3247], ["Si", 0.8764, 0.8736, 0.3247], ["Si", 0.9986, 0.0014, 0.2793], ["Si", 0.2514, 0.2486, 0.2793], ["Si", 0.9986, 0.5014, 0.2793], ["Si", 0.2514, 0.7486, 0.2793], ["Si", 0.4986, 0.0014, 0.2793], ["Si", 0.7514, 0.2486, 0.2793], ["Si", 0.4986, 0.5014, 0.2793], ["Si", 0.7514, 0.7486, 0.2793], ["Ge", 0.1236, 0.3736, 0.2329], ["Si", 0.3764, 0.1264, 0.2329], ["Ge", 0.1236, 0.8736, 0.2329], ["Si", 0.3764, 0.6264, 0.2329], ["Ge", 0.6236, 0.3736, 0.2329], ["Si", 0.8764, 0.1264, 0.2329], ["Ge", 0.6236, 0.8736, 0.2329], ["Si", 0.8764, 0.6264, 0.2329], ["Si", 0.9986, 0.2486, 0.1855], ["Ge", 0.2514, 0.0014, 0.1855], ["Si", 0.9986, 0.7486, 0.1855], ["Ge", 0.2514, 0.5014, 0.1855], ["Si", 0.4986, 0.2486, 0.1855], ["Ge", 0.7514, 0.0014, 0.1855], ["Si", 0.4986, 0.7486, 0.1855], ["Ge", 0.7514, 0.5014, 0.1855], ["Si", 0.1236, 0.1264, 0.1392], ["Si", 0.3764, 0.3736, 0.1392], ["Si", 0.1236, 0.6264, 0.1392], ["Si", 0.3764, 0.8736, 0.1392], ["Si", 0.6236, 0.1264, 0.1392], ["Si", 0.8764, 0.3736, 0.1392], ["Si", 0.6236, 0.6264, 0.1392], ["Si", 0.8764, 0.8736, 0.1392], ["Si", 0.9998, 0.9944, 0.0918], ["Si", 0.2439, 0.2549, 0.0933], ["Si", 0.003, 0.4976, 0.0912], ["Si", 0.2474, 0.7508, 0.0923], ["Si", 0.5022, 0.9942, 0.096], ["Si", 0.7528, 0.2504, 0.0942], ["Si", 0.4991, 0.4994, 0.0938], ["Si", 0.7509, 0.7518, 0.0918], ["Ge", 0.1166, 0.3654, 0.0388], ["Si", 0.3771, 0.1238, 0.0565], ["Ge", 0.117, 0.8636, 0.0402], ["Si", 0.3753, 0.6259, 0.0488], ["Ge", 0.6238, 0.3712, 0.0473], ["Si", 0.8756, 0.1247, 0.0489], ["Ge", 0.614, 0.8693, 0.0442], ["Si", 0.881, 0.6282, 0.0465], ["Si", 0.9786, 0.2363, 0.9943], ["Ge", 0.2422, 0.0231, 0.006], ["Si", 0.0189, 0.7082, 0.9921], ["Ge", 0.2499, 0.5129, 0.9975], ["Si", 0.5085, 0.2225, 0.0091], ["Ge", 0.7227, 0.0261, 0.0036], ["Si", 0.506, 0.7246, 0.9985], ["Ge", 0.7322, 0.5232, 0.0032], ["O", 0.8158, 0.2441, 0.5992], ["O", 0.9709, 0.8549, 0.6863], ["O", 0.5964, 0.1216, 0.9841], ["O", 0.4084, 0.2123, 0.5948], ["O", 0.0497, 0.0819, 0.7359], ["O", 0.1834, 0.6703, 0.769], ["Hf", 0.3059, 0.7875, 0.8038], ["O", 0.7246, 0.0294, 0.7618], ["O", 0.6763, 0.5325, 0.7387], ["Hf", 0.9126, 0.0852, 0.5925], ["Hf", 0.9923, 0.4542, 0.8253], ["O", 0.8023, 0.5204, 0.5781], ["Hf", 0.7983, 0.3301, 0.922], ["O", 0.237, 0.3772, 0.595], ["O", 0.2019, 0.0991, 0.8566], ["O", 0.1406, 0.8841, 0.8178], ["Hf", 0.8959, 0.5891, 0.6337], ["O", 0.2309, 0.2917, 0.907], ["O", 0.2642, 0.032, 0.5657], ["O", 0.7732, 0.5205, 0.9438], ["Hf", 0.7574, 0.8291, 0.8139], ["O", 0.7218, 0.6624, 0.8442], ["O", 0.6158, 0.6321, 0.9888], ["Hf", 0.2689, 0.5043, 0.7708], ["O", 0.5315, 0.8329, 0.585], ["O", 0.4892, 0.4784, 0.6048], ["O", 0.0567, 0.5938, 0.6764], ["O", 0.7952, 0.1949, 0.8706], ["O", 0.832, 0.38, 0.7988], ["Hf", 0.6841, 0.7018, 0.7034], ["O", 0.897, 0.8238, 0.7671], ["O", 0.7149, 0.89, 0.6935], ["O", 0.4744, 0.4824, 0.5144], ["O", 0.0163, 0.4651, 0.6075], ["O", 0.6316, 0.783, 0.765], ["Hf", 0.3668, 0.893, 0.5563], ["O", 0.2786, 0.1049, 0.6632], ["O", 0.3698, 0.6218, 0.8192], ["O", 0.2865, 0.0232, 0.9464], ["O", 0.8542, 0.6372, 0.702], ["O", 0.4662, 0.9694, 0.5082], ["Hf", 0.2337, 0.2828, 0.8401], ["O", 0.971, 0.9929, 0.5183], ["Hf", 0.1587, 0.4482, 0.6539], ["Hf", 0.6562, 0.9125, 0.6264], ["O", 0.2555, 0.1665, 0.7765], ["O", 0.1747, 0.4581, 0.8289], ["O", 0.2114, 0.7166, 0.8885], ["Hf", 0.0864, 0.0686, 0.8041], ["O", 0.8042, 0.2904, 0.5096], ["La", 0.9666, 0.7814, 0.5277], ["O", 0.1369, 0.1311, 0.4773], ["Hf", 0.9139, 0.3712, 0.5588], ["O", 0.6228, 0.0953, 0.6412], ["Hf", 0.7798, 0.1996, 0.7984], ["Hf", 0.8463, 0.019, 0.8885], ["O", 0.7296, 0.7141, 0.6323], ["Hf", 0.8447, 0.6322, 0.8943], ["O", 0.0706, 0.0176, 0.6171], ["Hf", 0.1901, 0.2071, 0.7105], ["O", 0.035, 0.2189, 0.5669], ["O", 0.3465, 0.3214, 0.6812], ["Hf", 0.3787, 0.656, 0.8978], ["O", 0.3725, 0.361, 0.8019], ["Hf", 0.7512, 0.2443, 0.6627], ["O", 0.1014, 0.265, 0.6563], ["La", 0.4836, 0.9971, 0.887], ["O", 0.2769, 0.7812, 0.5144], ["Hf", 0.1055, 0.8493, 0.6386], ["Hf", 0.0631, 0.804, 0.8754], ["Hf", 0.8782, 0.9846, 0.7199], ["O", 0.4886, 0.9038, 0.6745], ["Hf", 0.0278, 0.7083, 0.7306], ["O", 0.2844, 0.8172, 0.6178], ["O", 0.9743, 0.5433, 0.7657], ["O", 0.3016, 0.2865, 0.5098], ["O", 0.4123, 0.8211, 0.8597], ["O", 0.4791, 0.0104, 0.804], ["O", 0.0009, 0.7363, 0.6014], ["O", 0.4864, 0.5102, 0.8816], ["O", 0.6211, 0.6208, 0.4766], ["O", 0.3922, 0.8273, 0.7469], ["O", 0.4321, 0.5131, 0.7413], ["O", 0.8741, 0.8291, 0.8692], ["Hf", 0.1459, 0.127, 0.9215], ["O", 0.3316, 0.5115, 0.9439], ["O", 0.8089, 0.2549, 0.7293], ["O", 0.4853, 0.1217, 0.7266], ["O", 0.8625, 0.0865, 0.6628], ["O", 0.9605, 0.7318, 0.9412], ["O", 0.4495, 0.7615, 0.9491], ["O", 0.1679, 0.3947, 0.7274], ["O", 0.8262, 0.4219, 0.6659], ["O", 0.8542, 0.3289, 0.9867], ["O", 0.9089, 0.0506, 0.8159], ["O", 0.619, 0.3252, 0.92], ["La", 0.5637, 0.5044, 0.8071], ["O", 0.9927, 0.6351, 0.8534], ["Hf", 0.4521, 0.186, 0.7904], ["O", 0.6876, 0.9584, 0.8562], ["Hf", 0.4413, 0.3523, 0.9133], ["O", 0.4162, 0.2859, 0.9741], ["O", 0.6125, 0.2665, 0.7981], ["O", 0.3025, 0.5705, 0.6645], ["O", 0.1311, 0.6181, 0.9821], ["O", 0.1857, 0.7968, 0.697], ["Hf", 0.5494, 0.9471, 0.7396], ["Hf", 0.3901, 0.3686, 0.562], ["Hf", 0.4591, 0.1734, 0.6594], ["O", 0.426, 0.2086, 0.864], ["O", 0.581, 0.3182, 0.671], ["O", 0.6344, 0.1278, 0.4807], ["O", 0.7963, 0.9483, 0.5864], ["O", 0.7753, 0.9966, 0.9479], ["O", 0.0519, 0.2601, 0.8205], ["O", 0.7708, 0.7569, 0.5127], ["Hf", 0.4621, 0.4706, 0.6753], ["O", 0.1193, 0.1314, 0.9916], ["O", 0.1187, 0.6393, 0.4778], ["La", 0.6186, 0.6234, 0.5683], ["O", 0.975, 0.2088, 0.9368], ["Hf", 0.1975, 0.1732, 0.6], ["Hf", 0.3621, 0.7621, 0.678], ["Hf", 0.835, 0.4525, 0.7335], ["O", 0.9802, 0.4771, 0.5096], ["O", 0.0319, 0.9804, 0.9006], ["O", 0.888, 0.449, 0.8812], ["O", 0.5229, 0.6542, 0.6759]]}, "definitions": "The barrier for holes is the channel's valence edge less the insulator's, and that for electrons is the insulator's conduction edge less the channel's. By our own rule, the glass's valence edge passes over one filled level for every 20 anions, which in oxides usually puts it 0.2 to 0.7 eV under the highest, and with nitrogen can put it further. Its conduction edge passes over up to as many empty levels that are spread over fewer than ten atoms.", "run_times": ["r²SCAN and HSE06 on the channel's crystal in our DFT code (8 atoms): 120 s on 16 vCPUs (Intel Xeon).", "melt, quench and vibrations of the glass with PET-MAD, 6 runs (106 atoms): 1,339 to 1,938 s each on 4 vCPUs (AMD EPYC).", "r²SCAN relaxation of the glass in our DFT code, 6 runs (106 atoms): 173 to 441 s each on 16 vCPUs (AMD EPYC, Intel Xeon).", "levels of the glass in our DFT code, once with HSE06 and twice with dielectric-dependent PBE0, 6 runs (106 atoms): 516 to 2,639 s each on 16 vCPUs (AMD EPYC, Intel Xeon).", "melt and quench of the insulator on the channel with PET-MAD, 10 runs (216 atoms): 539 to 1,127 s each on 16 vCPUs (AMD EPYC, Intel Xeon).", "r²SCAN relaxation of the stack in our DFT code, 10 runs (216 atoms): 195 to 488 s each on 16 vCPUs (AMD EPYC, Intel Xeon)."]}